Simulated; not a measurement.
{"formula": "Rb2KCdF6", "space_group": "P-1", "property": "magnetic ground state among collinear orders", "method": {"name": "r²SCAN", "program": "dft", "known_error": "On oxides and halides that come out as metals without a U in our tests, it told rightly whether a magnet has a net moment or is an antiferromagnet in 25 of 44, and gave moments to 32 of 38 that have no magnetic order. Its competing phases and elements may have used any of our builds. Put on one zero, their energies agreed within 0.13 meV per atom in nine of ten, but about one magnetic run in fifty ended in another state."}, "notes": ["The moments are spins alone, and a site's is that within a sphere whose radius is about 0.4 of its atom's shortest bond.", "A label such as F1 counts that element's sites, in the structure's order.", "Without a U, r²SCAN can turn an insulating oxide or halide with moments into a metal.", "r²SCAN can give a metal moments that are too large, or that the real one lacks, and can choose the wrong order."], "caution": "Some of these results are doubtful; see the notes after them.", "structure": {"cell": {"a": 6.277, "b": 6.45, "c": 6.474, "alpha": 119.08, "beta": 89.58, "gamma": 119.77}, "sites": [["Rb", "2i", 0.2491, 0.4996, 0.7374], ["K", "1a", 0, 0, 0], ["Cd", "1f", 0.5, 0, 0.5], ["F", "2i", 0.2112, 1.0053, 0.6659], ["F", "2i", 0.3146, 0.9602, 0.1966], ["F", "2i", 0.281, 0.5377, 0.3071]], "relaxed_in": "r²SCAN", "starting_structure": "a calculated one from the Alexandria database"}, "values": {"magnetic_order": "ferromagnetic", "kind_of_order_is_decided_in_this_method": false, "net_moment_μB_per_formula_unit": 1.0, "magnetisation_T": 0.062, "site_moments_μB": {"Cd": 0.21, "F1": 0.16, "F2": 0.14, "F3": 0.1}, "spin_polarisation_at_fermi_level_percent": -100, "whole_band_gap_of_the_insulating_spin_eV": 6.29, "list_of_orders": [{"order": "parallel spins", "energy_meV_per_magnetic_atom": 0}, {"order": "spins opposed in all of the Cd–Cd pairs at 6.28 Å, none at 6.39 Å and all at 6.47 Å", "energy_meV_per_magnetic_atom": 0.8}, {"order": "spins opposed in all of the Cd–Cd pairs at 6.28 Å, all at 6.39 Å and all at 6.47 Å", "energy_meV_per_magnetic_atom": 1.6}, {"order": "spins opposed in none of the Cd–Cd pairs at 6.28 Å, all at 6.39 Å and none at 6.47 Å", "energy_meV_per_magnetic_atom": 1.7}]}, "ground_state": {"method": "r²SCAN", "program": "dft", "energy_above_hull_meV_per_atom": 19}, "notes_on_the_results": {"notes": ["By their coarse meshes of k-points, the list's energies can be several meV off.", "The polarisation is averaged over about 0.1 eV, and is negative since it favours the minority spin.", "The magnetic order is undecided, since the lowest states are too close to rank with confidence. One of them has opposed spins and no net moment, and the values are for another.", "This is the lowest state found from ten collinear starts. The list's distances and energies, per Cd, are from rougher runs with fewer k-points, on the structure relaxed from parallel spins. With the full k-points, and relaxed only where that promised a gain, the best other state lies 0.8 meV per Cd higher. The list leaves out further states, from +18.8 up.", "It is a half-metal, with its gap in the majority spin."]}}